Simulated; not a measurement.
{"formula": "Ti2Rh2BiSb", "space_group": "Pm", "property": "Bader charges", "method": {"name": "r²SCAN, with Bader's analysis of the density", "program": "our DFT code", "known_error": "In our tests on over 100 crystals, our DFT code's and VASP's mean charges of an element differed by 0.01 e in the median, and by about 0.3 e at most, in perchlorates, where our DFT code's match a calculation with all the electrons."}, "notes": ["A Bader charge is not an oxidation state: in a salt it's usually smaller, and in an alloy it also counts how the atoms share the space.", "Our own script averages the atoms' charges, and gives any maximum of the density on a bond between two like atoms of a non-metal or metalloid to those atoms.", "The values leave out spin–orbit coupling."], "caution": "The crystal's structure or ground state is in some doubt; see the notes after the results.", "structure": {"cell": {"a": 10.682, "b": 4.357, "c": 10.698, "beta": 109.5}, "sites": [["Ti", "1a", 0, 0, 0], ["Ti", "1a", 0.2458, 0, 0.7508], ["Ti", "1a", 0.4971, 0, 0.5032], ["Ti", "1a", 0.7474, 0, 0.2573], ["Ti", "1b", 0.1227, 0.5, 0.383], ["Ti", "1b", 0.3723, 0.5, 0.1274], ["Ti", "1b", 0.6205, 0.5, 0.8758], ["Ti", "1b", 0.8745, 0.5, 0.6264], ["Rh", "1a", 0.0021, 0, 0.7515], ["Rh", "1a", 0.2455, 0, 0.5073], ["Rh", "1a", 0.5026, 0, 0.2581], ["Rh", "1a", 0.747, 0, 0.002], ["Rh", "1b", 0.1241, 0.5, 0.1217], ["Rh", "1b", 0.368, 0.5, 0.8728], ["Rh", "1b", 0.6168, 0.5, 0.623], ["Rh", "1b", 0.8732, 0.5, 0.3848], ["Bi", "1a", 0.2477, 0, 0.2547], ["Bi", "1a", 0.4964, 0, 0.0033], ["Bi", "1a", 0.7483, 0, 0.7514], ["Bi", "1b", 0.8741, 0.5, 0.1305], ["Sb", "1a", 0.9971, 0, 0.5032], ["Sb", "1b", 0.1224, 0.5, 0.8755], ["Sb", "1b", 0.3715, 0.5, 0.6273], ["Sb", "1b", 0.6227, 0.5, 0.3788]], "relaxed_in": "r²SCAN", "starting_structure": "a calculated one from the Open Quantum Materials Database"}, "values": {"mean_charges_e": {"Ti": 1.45, "Rh": -1.31, "Bi": -0.16, "Sb": -0.13}, "mean_basin_volumes_Å3": {"Ti": 11.4, "Rh": 21.9, "Bi": 26.2, "Sb": 24.4}}, "ground_state": {"method": "r²SCAN", "program": "our DFT code", "energy_above_hull_meV_per_atom": 1, "magnetic_order": "none"}, "notes_on_the_results": {"notes": ["The remaining notes are on the crystal's structure and ground state.", "The ground state's band edges weren't searched for again with spin–orbit coupling, so its gap with that may be too wide.", "Without spin–orbit coupling, a narrow gap in r²SCAN of a compound of Sb, Te, Hg or Tl can be too wide as well as too narrow."]}, "run_times": {"this_property": ["Our DFT code, r²SCAN single point with Bader charges (24 atoms, 84 k-points): 49 s on 16 vCPUs (AMD EPYC)."]}}